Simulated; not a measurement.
{"material": "amorphous W₅₀B₃₇Si₈Ta₅", "nominal_atomic_percent": {"B": 37.0, "Si": 8.0, "Ta": 5.0, "W": 50.0}, "how_its_cells_were_made": "The learned potential PET-MAD-S 1.6 cooled 6 melts of about 100 atoms (starting temperature 4500 K) at 120 K/ps, with its pressure corrected to DFT's, to 45% of their starting temperature, and then to 300 K in a few ps. VASP, in r²SCAN at one k-point, without spin, then relaxed each glass's atoms and volume at 0 K. So fast a quench leaves more disorder than a real glass has, and the composition may really crystallise or unmix.", "cell": "Number 2 of 6. One cell's values scatter about the glass's.", "atoms_in_the_cell": {"B": 37, "Si": 8, "Ta": 5, "W": 50}, "structure": {"method": "A learned potential's quench, relaxed in r²SCAN by VASP.", "cubic_cell_side_angstrom": 10.727, "positions_angstrom": {"B": [[7.39, 6.15, 8.06], [7.72, 3.02, 4.13], [7.88, 1.78, 7.62], [3.97, 4.36, 1.81], [2.21, 4.85, 1.6], [4.5, 1.46, 6.29], [2.02, 6.51, 0.94], [3.33, 9.96, 3.77], [10.06, 0.49, 5.6], [9.36, 2.81, 3.14], [7.53, 9.49, 8.39], [6.7, 1.22, 1.09], [6.85, 5.38, 9.55], [9.42, 9.48, 0.56], [4.38, 2.97, 5.13], [7.87, 5.6, 0.39], [2.71, 3.34, 5.87], [7.34, 4.14, 5.45], [0.11, 3.88, 3.32], [8.27, 9.85, 2.07], [5.75, 3.97, 9.53], [6.34, 8.91, 6.73], [0.75, 0.45, 2.09], [6.53, 0.1, 4.21], [2.83, 3.27, 1.06], [9.32, 7.35, 3.49], [8.18, 0.41, 8.68], [2.19, 8.84, 10.61], [9.98, 9.56, 6.16], [1.69, 10.43, 3.38], [0.16, 8.49, 7.12], [4.3, 1.43, 9.31], [7.36, 5.43, 2.1], [5.18, 0.44, 1.23], [9.62, 6.15, 0.4], [8.47, 6.9, 5.0], [5.71, 0.89, 10.28]], "Si": [[10.61, 3.81, 7.84], [6.07, 6.98, 3.12], [4.07, 8.88, 7.45], [10.18, 2.58, 10.03], [3.62, 4.49, 9.91], [0.58, 0.7, 8.51], [5.4, 7.95, 0.59], [2.11, 6.85, 4.34]], "Ta": [[5.66, 4.44, 3.67], [4.01, 10.02, 10.32], [7.51, 8.81, 4.28], [1.54, 9.61, 5.48], [5.84, 0.39, 8.05]], "W": [[3.13, 6.99, 9.8], [2.92, 1.26, 4.77], [2.55, 3.65, 3.51], [10.39, 9.28, 2.75], [0.4, 1.48, 3.93], [3.02, 0.46, 7.64], [9.24, 1.01, 1.28], [8.4, 7.51, 9.72], [4.88, 2.69, 0.46], [4.37, 3.08, 7.7], [0.9, 10.6, 0.1], [5.94, 7.95, 8.8], [9.01, 4.84, 9.34], [9.03, 5.33, 6.57], [9.76, 9.54, 8.86], [4.93, 10.26, 5.42], [3.64, 6.45, 2.49], [9.21, 2.66, 5.9], [1.76, 9.09, 8.53], [1.07, 2.06, 6.59], [7.23, 10.02, 10.63], [0.28, 7.83, 0.18], [2.19, 4.62, 7.82], [4.46, 7.72, 5.1], [5.62, 5.43, 0.66], [7.59, 2.2, 9.92], [8.44, 0.82, 3.74], [2.98, 0.97, 1.94], [9.5, 4.16, 1.25], [8.13, 7.59, 1.69], [2.29, 2.24, 9.76], [2.39, 8.74, 2.0], [0.98, 4.96, 10.37], [5.4, 1.66, 3.16], [10.6, 7.33, 5.24], [6.5, 2.05, 5.72], [8.03, 10.63, 6.38], [3.8, 5.21, 5.54], [8.82, 5.04, 3.84], [4.94, 5.66, 8.0], [6.55, 6.26, 5.81], [8.51, 7.97, 6.99], [0.14, 6.63, 8.29], [0.81, 2.63, 1.45], [7.06, 3.82, 7.7], [0.37, 6.23, 2.45], [0.81, 4.75, 5.38], [7.33, 3.11, 1.99], [5.08, 9.4, 2.56], [2.29, 7.1, 6.86]]}}, "density": {"method": "The volume that VASP's r²SCAN gave after the learned potential's quench.", "known_error": "Against 31 measured amorphous metals it was 3% high on average, and its root-mean-square error in a change was 9%.", "g_per_cm3": 14.4}, "resistivity": {"method": "Calculated by the Kubo–Greenwood formula, in r²SCAN without spin, by our plane-wave PAW DFT code, at 500 eV on a shifted 3×3×3 mesh. The formula's delta function is broadened to a half-width of 0.1 eV at 1/e of its height. The conductivity is averaged over the axes. The structure is VASP's relaxed one, with no thermal motion, so the temperature enters only by the Fermi function. Spin–orbit coupling, localisation beyond the cell, and a real sample's impurities, voids and surfaces are left out.", "known_error": "It narrowly missed our bar on 93 measured amorphous metals with under 40% of Mn, Fe and Co. It was about 10% low on average, and the root-mean-square error of the logarithm was 26% (32% among films), against 53% for one constant. By a split made afterwards, the 71 that are based on transition metals give 21% against 28%, with 83% of clearly different pairs in the right order, where our bar is 85%. All ten that measure over 300 µΩ cm came out at 0.4 to 0.7 of that. Only one of the 93 held nitrogen, and none was a boride or phosphide of an early transition metal.", "cautions": ["Some of these results are doubtful; see the notes after them."], "at_300_k_microohm_cm": 225.0, "at_other_broadenings_microohm_cm": {"0.05 eV": 263.0, "0.2 eV": 192.0, "0.4 eV": 171.0}, "notes_on_the_results": {"cautions": ["In this cell, the program found no broadening at which the conductivity is level at 300 K.", "The ten checked alloys that were calculated at over 200 µΩ cm came out at 0.5 to 1.4 of their measured values, and mostly too low."]}}, "density_of_states": {"method": "Our sums over the same levels, in r²SCAN without spin, by our plane-wave PAW DFT code, each broadened by exp(−x²/s²) with s = 0.15 eV, and counting both spins.", "known_error": "It wasn't checked against measurements. A measured Sommerfeld coefficient is larger than the bare one, by the electrons' coupling to vibrations and spins.", "at_the_fermi_level_per_ev_and_atom": 0.35}, "run_times": ["r²SCAN ground state and Kubo–Greenwood sums in our DFT code (100 atoms): 125 s on 16 vCPUs (AMD EPYC)."]}